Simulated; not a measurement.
{"series": "Scattering at Ir(111), with adsorbed oxygen", "what_changes": "its amount", "about": "These values are gathered from the members' own records, and the series may have further members that aren't given here. A pair of members is compared in the methods that have both. The methods disagree on it if two put it in opposite orders, each by more than any stated margin, and it's otherwise too close to tell if one is within that margin. Signs are counted likewise. A percentage is null where the mean size is within the margin. Agreement between methods doesn't show that they're right.", "quantities": [{"quantity": "drift_lost", "methods_and_checks": ["Plane-wave PAW DFT in the DFT code gave the probabilities with which the face reflects each Bloch state at the Fermi level of a half-infinite crystal into each other one. Boltzmann's equation then gave what that costs a current along the face, with the crystal's own band velocities and one mean free path for all states. Nothing is fitted. Structures were relaxed in r²SCAN (with rVV10 under a sheet), in cells about 1 nm wide, but for steps and ordered layers. A learned potential first relaxed any defects and roughness, and annealed or melted any cover that was laid at random, which may have ordered. All methods share those structures. Faces and their endings were chosen by their geometry, and not by their energies. drift_lost is 0 for a face that keeps every electron's velocity along it, and 1 for a diffuse one, and it passes 1 where electrons are turned back. One minus it is the specularity that gives a thick film the same resistivity under Fuchs' boundary condition on this crystal's own Fermi surface. That isn't the one that the free-electron formula would fit, nor the share that keeps its wavevector. The added resistivity times the thickness is for one such face on a film that is much thicker than the mean free path, and doesn't depend on that path. Both are means over the current's directions in the face, unless one is named. A point defect's cross-section is the rise in drift_lost over the flat bare face's, times the area for each defect. The atoms are frozen. Left out are roughness on scales beyond the cell, any conduction by surface states or by a covering layer itself, collisions while an electron lingers at the face, and a thin film's own quantised bands. This method missed its lab check. The main method differed from 14 measured rises in resistivity of thin single-crystal films, of 6 elemental metals, by a factor of 1.8 on average (all too low), with a guessed roughness or cover and the other face diffuse. In the one magnet it was over fourfold too low. It differed from 12 measured effects of covering or roughening a face by a factor of 2.0 on average, and on differences between one metal's covers did hardly better than predicting none. Nearly all of those measurements are from one laboratory. No compound has a firm check. Earlier calculations of scattering at faces missed too. For adsorbates in eight small cells, a cutoff of 570 eV, a thicker slab and a denser self-consistent mesh each moved drift_lost by at most 1.5%, four times the summed k-points by at most 3% (but one bare face's by 7%), and a deeper and finer relaxation by at most 6%. Cells 1.5 times as wide moved it by at most 3% for four rough faces and by +13% for an oxidised one, and raised four lone adsorbates' cross-sections by 0 to 23%. A smearing of 0.2 eV can itself change a face's reflections. Quantum wave packets, in tight-binding models fitted to DFT, were run on wide unrelaxed films 4 to 10 nm thick, with a lifetime of 15 fs. Their rise over the bulk's resistivity was the following multiple of this model's for the same finite film: 1.07 to 1.4 for rough Cu(111) and Cu(100), 1.4 to 1.6 for rough Rh(111), 1.6 to 2.4 for rough Mo(100), 0.8 to 0.9 for flat Cu(111), 1.2 to 1.3 for flat Rh(111), and 1.6 to 1.9 for flat Mo(100). On flat Cu(100) they gave a rise of 2 to 4%, where this model gives under 0.5%."], "members": [{"member": "flat and bare", "r²SCAN": 0.506, "PBEsol": 0.536, "LAK": 0.478, "PBEsol+SOC": 0.495}, {"member": "one adsorbed O in the cell", "note": "It has one in each 102 Å².", "r²SCAN": 0.705, "PBEsol": 0.716, "LAK": 0.7, "PBEsol+SOC": 0.67}, {"member": "about 4 O atoms on each nm², laid at random and annealed", "r²SCAN": 0.917, "PBEsol": 0.917, "LAK": 0.927, "PBEsol+SOC": 0.898}, {"member": "about 8 O atoms on each nm², laid at random and annealed", "r²SCAN": 0.93, "PBEsol": 0.933, "LAK": 0.936, "PBEsol+SOC": 0.925}, {"member": "about 16 O atoms on each nm², laid at random and annealed", "note": "Of the 16 atoms that were laid on each sample, only 14 and 12 stayed.", "r²SCAN": 0.904, "PBEsol": 0.907, "LAK": 0.91, "PBEsol+SOC": 0.896}], "agreement": {"margin": 0.02, "all methods": {"on_each_member's_sign": {"agree": 5, "disagree": 0}, "on_each_pair's_order": {"agree": 8, "disagree": 0, "too_close_to_tell": 2}}, "PBEsol against r²SCAN": {"on_each_member's_sign": {"agree": 5, "disagree": 0}, "on_each_pair's_order": {"agree": 8, "disagree": 0, "too_close_to_tell": 2}, "mean_difference": 0.0094, "mean_absolute_difference_as_percent_of_the_mean_size": 1.2, "mean_absolute_difference_in_changes_between_members_as_percent_of_their_mean_size": 6.4}, "LAK against r²SCAN": {"on_each_member's_sign": {"agree": 5, "disagree": 0}, "on_each_pair's_order": {"agree": 8, "disagree": 0, "too_close_to_tell": 2}, "mean_difference": -0.0022, "mean_absolute_difference_as_percent_of_the_mean_size": 1.4, "mean_absolute_difference_in_changes_between_members_as_percent_of_their_mean_size": 8.2}, "PBEsol+SOC against r²SCAN": {"on_each_member's_sign": {"agree": 5, "disagree": 0}, "on_each_pair's_order": {"agree": 8, "disagree": 0, "too_close_to_tell": 2}, "mean_difference": -0.0156, "mean_absolute_difference_as_percent_of_the_mean_size": 2.0, "mean_absolute_difference_in_changes_between_members_as_percent_of_their_mean_size": 6.7}}}]}